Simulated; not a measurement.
{"formula": "YCrO4F", "space_group": "C2/m", "property": "orbital make-up of the electronic states", "method": {"name": "r²SCAN, with Löwdin's projections of the states", "program": "our DFT code", "known_error": "In our tests on 61 crystals, our DFT code and VASP agreed within 0.05 eV on a centre and 1 point on a share nine times in ten, but another choice of orbitals often changes a share by 10 to 60% of itself, and typically moves a centre by 0.1 eV, or by 0.3 for an early metal's d and 0.7 for a metal's p."}, "notes": ["Our DFT code projects the states on free atoms' orbitals, made orthogonal by Löwdin's method, and our own script averages over energy, so counts and shares are approximate.", "A shell's centre is the mean energy of the middle 80% of its filled states, over all its element's atoms, and its marks are the means around their 10% and 90% points. Its count includes its share of the bonds, so a formally empty shell has one too.", "What a shell has below the lowest energy that is counted, as in the 2s bands of N, O and F, is left out, so its count can be short.", "Energies are from the valence-band top, and states are counted down to −12 eV. A shell may have gaps between its marks, so its centre is a mean and needn't be a level. Weight in a distant band can pull a mark far out, and the centre too.", "The shares of the highest filled and the lowest empty state are means over any states that are degenerate with them. Those within 0.3 eV can differ, since a flatter band nearby can outweigh that state.", "The rest of the states lies in shells that aren't named, such as most elements' outer s, or in no orbital, as between the atoms. Most metals' empty p shells aren't projected on, so their neighbours' counts and shares take in part of that weight.", "The d shell of Y is wide enough to take in part of the neighbours' states, so its weight in the filled states can be too high.", "The remaining notes are on the crystal's structure and ground state.", "In a chromate or an alkali metal's vanadate, the gap in r²SCAN can be too wide, as four were by 15 to 23% in our tests."], "structure": {"cell": {"a": 9.204, "b": 7.156, "c": 6.625, "beta": 106.63}, "sites": [["Y", "4i", 0.2046, 0, 0.1053], ["Cr", "4i", 0.3499, 0, 0.7225], ["O", "4i", 0.2594, 0, 0.476], ["O", "4i", 0.4697, 0, 0.2462], ["O", "8j", 0.1983, 0.3185, 0.153], ["F", "4i", 0.0143, 0, 0.8197]], "relaxed_in": "r²SCAN", "starting_structure": "a calculated one from the Alexandria database"}, "values": {"filled_shells": {"Y 4d": {"electrons_per_atom": 1.0, "centre_eV": -3.01, "lower_mark_eV": -4.3, "upper_mark_eV": -1.3}, "Cr 3d": {"electrons_per_atom": 3.9, "centre_eV": -3.79, "lower_mark_eV": -4.4, "upper_mark_eV": -2.7}, "O 2p": {"electrons_per_atom": 4.7, "centre_eV": -2.18, "lower_mark_eV": -4.2, "upper_mark_eV": -0.4}, "F 2p": {"electrons_per_atom": 5.6, "centre_eV": -2.21, "lower_mark_eV": -3.2, "upper_mark_eV": -1.3}}, "shares_within_0.3_eV_of_the_valence_band_top_percent": {"O 2p": 97, "F 2p": 2, "the rest": 1}, "shares_within_0.3_eV_of_the_conduction_band_bottom_percent": {"Cr 3d": 54, "O 2p": 35, "Y 4d": 5, "F 2p": 1, "the rest": 5}, "shares_of_the_highest_filled_state_percent": {"O 2p": 97, "F 2p": 2, "the rest": 1}, "shares_of_the_lowest_empty_state_percent": {"Cr 3d": 53, "O 2p": 29, "Y 4d": 13, "F 2p": 2, "the rest": 3}}, "ground_state": {"method": "r²SCAN", "program": "our DFT code", "energy_above_hull_meV_per_atom": 4, "magnetic_order": "none"}, "run_times": {"this_property": ["Our DFT code, r²SCAN single point with density of states (14 atoms, 100 k-points, 900-point k-mesh for the density of states): 22 s on 16 vCPUs (AMD EPYC)."]}}